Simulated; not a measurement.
{"material": "Mo(110) on VN(001) (rock salt structure)", "family": "metal films on conducting carbides and nitrides", "design": {"metal": "Mo(110)", "substrate": "VN(001)"}, "interface": "Mo(110) on VN(001) (rock salt structure)", "metal_structure": "bcc", "model": "A clean film on a clean face, at 0 K. It is strained to a common cell with at least six of its atoms to a layer, and never to a smaller one or a multiple of that, even where the two lattices match, so it usually meets the face at many different sites. The work of adhesion is the work to part them, or twice the metal's surface energy if that is less. The contact angle follows from it by the Young–Dupré equation.", "method": "r²SCAN+rVV10 with PAW at 450 eV, in the DFT code. The learned potential PET-MAD searched for the face's reconstruction and the film's placing, and DFT relaxed the lowest that it found, with the ceramic's lower half held and the film's outer layers rigid. There is no dipole correction. Each material's crystal and surface energy, and an insulator's band edges, were calculated once beforehand, and aren't among this design's timed runs.", "check_against_measurements": {"summary": "The work of adhesion was compared with published wetting, mostly read at second hand (Samsonov 1980, Xiao 1996, Nicholas 1998, Frage 2002, and others). Nearly all is of liquid drops, whose works were divided by 0.78, the median ratio of the liquids' measured tensions to the calculated surface energies. Only six pairs on these crystals were scored, too few for a verdict. Changes between Ag, Cu, Co and Ni on TiN were 0.89 J/m² off, against 1.68 for predicting none. The one change of substrate was 2.7 J/m² off, against a single doubtful angle for Co on ZrN, so the least change is supported only for a change of metal. On TiN and TiC, Ag, Cu, Co and Sn came out 0.5 to 1.2 J/m² too high. Pairs that reacted in the laboratory or were disputed were left out, though some are allowed here, such as Co on TiC. The angle was not scored, and the height is unchecked. Those six are all on the rock salt structure. Two that were found later, Cu on Mo₂C and Ag on Ti₂SnC, were missed by 0.1 and 0.2 J/m². The second was calculated to wet fully, so its value is just twice silver's surface energy. The other structures are unchecked, as are films of Sb, Bi and compounds.", "properties": {"work of adhesion": {"bar": "missed, with an error in a change of 1.30 J/m² where at most 0.45 was allowed, on 4 independent changes where 8 were needed", "least_change_taken_as_resolved": "1.5 J/m²"}}}, "work_of_adhesion_J_per_m2": 3.04, "work_to_part_J_per_m2": 3.04, "work_to_part_before_sides_relax_J_per_m2": 3.62, "work_to_part_by_PET_MAD_J_per_m2": 2.32, "given_back_as_sides_relax_J_per_m2": {"film": 0.24, "ceramic": 0.34}, "contact_angle_degrees": 96, "metal_surface_energy_J_per_m2": 3.37, "ceramic_surface_energy_mean_of_both_faces_J_per_m2": 1.33, "first_layer_above_highest_ceramic_atom_angstrom": 1.96, "first_layer_to_nearest_ceramic_atom": {"Mo–V": {"least_angstrom": 2.54, "mean_angstrom": 2.7, "film_atoms": 12, "film_atoms_near_the_least": 11, "near_means_within_angstrom": 0.35}, "Mo–N": {"least_angstrom": 2.07, "mean_angstrom": 2.36, "film_atoms": 12, "film_atoms_near_the_least": 6, "near_means_within_angstrom": 0.35}}, "in_the_top_angstrom_of_a_cell_of_the_bare_face": "1 N and 1 V", "area_angstrom2": 83.8, "film_principal_strains": [0.0109, -0.0119], "angle_as_laid_between_film_shortest_in_plane_bond_and_face_shortest_repeat_degrees": 26.6, "k_mesh": [3, 3, 1], "structure_relaxed_by_PET_MAD": {"cell_angstrom": [[-5.788, 5.788, 0.0], [-8.682, -5.788, 0.0], [0.0, 0.0, 26.247]], "elements": ["V", "V", "V", "V", "V", "V", "V", "V", "V", "V", "N", "N", "N", "N", "N", "N", "N", "N", "N", "N", "V", "V", "V", "V", "V", "V", "V", "V", "V", "V", "N", "N", "N", "N", "N", "N", "N", "N", "N", "N", "V", "V", "V", "V", "V", "V", "V", "V", "V", "V", "N", "N", "N", "N", "N", "N", "N", "N", "N", "N", "V", "V", "V", "V", "V", "V", "V", "V", "V", "V", "N", "N", "N", "N", "N", "N", "N", "N", "N", "N", "Mo", "Mo", "Mo", "Mo", "Mo", "Mo", "Mo", "Mo", "Mo", "Mo", "Mo", "Mo", "Mo", "Mo", "Mo", "Mo", "Mo", "Mo", "Mo", "Mo", "Mo", "Mo", "Mo", "Mo", "Mo", "Mo", "Mo", "Mo", "Mo", "Mo", "Mo", "Mo", "Mo", "Mo", "Mo", "Mo", "Mo", "Mo", "Mo", "Mo", "Mo", "Mo", "Mo", "Mo", "Mo", "Mo", "Mo", "Mo"], "positions_angstrom": [[-10.115, 1.445, 5.735], [-7.221, -1.449, 5.735], [-7.221, 1.445, 5.735], [-7.221, 4.339, 5.735], [-4.327, -1.449, 5.735], [-4.327, 1.445, 5.735], [-13.009, -1.449, 5.735], [-10.115, -4.343, 5.735], [-10.115, -1.449, 5.735], [-7.221, -4.343, 5.735], [-5.777, -2.895, 5.5], [-8.671, -0.001, 5.5], [-8.671, 2.893, 5.5], [-2.883, -0.001, 5.5], [-5.777, -0.001, 5.5], [-5.777, 2.893, 5.5], [-14.459, -0.001, 5.5], [-11.565, -2.895, 5.5], [-11.565, -0.001, 5.5], [-8.671, -2.895, 5.5], [-11.576, 0.0, 7.63], [-8.682, -2.894, 7.63], [-8.682, 0.0, 7.63], [-8.682, 2.894, 7.63], [-5.788, -2.894, 7.63], [-5.788, 0.0, 7.63], [-5.788, 2.894, 7.63], [-2.894, 0.0, 7.63], [-2.894, 2.894, 7.63], [0.0, 0.0, 7.63], [-10.129, 1.447, 7.63], [-7.235, -1.447, 7.63], [-7.235, 1.447, 7.63], [-7.235, 4.341, 7.63], [-4.341, -1.447, 7.63], [-4.341, 1.447, 7.63], [-4.341, 4.341, 7.63], [-1.447, 1.447, 7.63], [-10.129, -1.447, 7.63], [-7.235, -4.341, 7.63], [-10.188, 1.451, 9.813], [-7.306, -1.433, 9.955], [-7.216, 1.502, 9.973], [-7.134, 4.223, 9.647], [-4.355, -1.268, 9.649], [-4.339, 1.396, 9.972], [-4.357, 4.37, 9.951], [-1.476, 1.505, 9.842], [-10.078, -1.488, 9.93], [-7.134, -4.356, 9.788], [-5.79, -2.827, 9.675], [-8.679, 0.033, 9.731], [-8.695, 2.896, 9.681], [-2.84, 0.016, 9.682], [-5.841, 0.029, 9.73], [-5.722, 2.85, 9.732], [0.013, 0.01, 9.682], [-2.919, 2.9, 9.732], [-11.546, -0.063, 9.688], [-8.654, -2.918, 9.685], [-11.715, 0.015, 11.685], [-8.559, -2.89, 11.692], [-8.903, 0.009, 11.738], [-8.509, 2.923, 11.698], [-5.736, -2.881, 11.687], [-5.809, -0.007, 11.769], [-5.765, 2.911, 11.779], [-3.072, -0.03, 11.703], [-11.343, -2.9, 11.737], [-8.729, -5.825, 11.694], [-10.14, 1.525, 11.839], [-7.229, -1.401, 12.092], [-7.266, 1.432, 12.103], [-7.244, 4.373, 11.606], [-4.33, -1.478, 11.598], [-4.302, 1.467, 12.097], [-13.023, -1.489, 12.097], [-10.113, -4.422, 11.848], [-10.128, -1.444, 12.099], [-7.237, -4.338, 11.832], [-14.173, -0.97, 14.104], [-16.086, 0.993, 13.959], [-17.36, -1.441, 14.179], [-18.635, -3.871, 13.958], [-18.253, 2.884, 14.021], [-19.174, 0.501, 14.113], [-20.542, -1.909, 14.096], [-21.704, -4.33, 13.938], [-21.337, 2.412, 14.116], [-22.251, 0.028, 14.015], [-23.724, -2.368, 14.141], [-25.47, -0.506, 14.139], [-12.658, -0.711, 16.264], [-14.584, 1.209, 16.264], [-15.802, -1.182, 16.281], [-17.016, -3.644, 16.285], [-16.531, 3.106, 16.266], [-17.708, 0.759, 16.287], [-18.92, -1.7, 16.278], [-20.14, -4.089, 16.262], [-19.668, 2.65, 16.303], [-20.843, 0.254, 16.303], [-22.063, -2.169, 16.261], [-23.982, -0.201, 16.265], [-14.227, -0.958, 18.524], [-16.157, 0.972, 18.524], [-17.362, -1.44, 18.524], [-18.568, -3.852, 18.524], [-18.086, 2.901, 18.524], [-19.292, 0.489, 18.524], [-20.498, -1.922, 18.524], [-21.704, -4.334, 18.524], [-21.221, 2.419, 18.524], [-22.427, 0.007, 18.524], [-23.633, -2.405, 18.524], [-25.562, -0.475, 18.524], [-12.66, -0.716, 20.747], [-14.589, 1.213, 20.747], [-15.795, -1.199, 20.747], [-17.001, -3.61, 20.747], [-16.518, 3.142, 20.747], [-17.724, 0.73, 20.747], [-18.93, -1.681, 20.747], [-20.136, -4.093, 20.747], [-19.654, 2.66, 20.747], [-20.859, 0.248, 20.747], [-22.065, -2.164, 20.747], [-23.994, -0.234, 20.747]]}, "structure_relaxed_by_DFT": {"cell_angstrom": [[-5.788, 5.788, 0.0], [-8.682, -5.788, 0.0], [0.0, 0.0, 26.247]], "elements": ["V", "V", "V", "V", "V", "V", "V", "V", "V", "V", "N", "N", "N", "N", "N", "N", "N", "N", "N", "N", "V", "V", "V", "V", "V", "V", "V", "V", "V", "V", "N", "N", "N", "N", "N", "N", "N", "N", "N", "N", "V", "V", "V", "V", "V", "V", "V", "V", "V", "V", "N", "N", "N", "N", "N", "N", "N", "N", "N", "N", "V", "V", "V", "V", "V", "V", "V", "V", "V", "V", "N", "N", "N", "N", "N", "N", "N", "N", "N", "N", "Mo", "Mo", "Mo", "Mo", "Mo", "Mo", "Mo", "Mo", "Mo", "Mo", "Mo", "Mo", "Mo", "Mo", "Mo", "Mo", "Mo", "Mo", "Mo", "Mo", "Mo", "Mo", "Mo", "Mo", "Mo", "Mo", "Mo", "Mo", "Mo", "Mo", "Mo", "Mo", "Mo", "Mo", "Mo", "Mo", "Mo", "Mo", "Mo", "Mo", "Mo", "Mo", "Mo", "Mo", "Mo", "Mo", "Mo", "Mo"], "positions_angstrom": [[-10.115, 1.445, 5.735], [-7.221, -1.449, 5.735], [-7.221, 1.445, 5.735], [-7.221, 4.339, 5.735], [-4.327, -1.449, 5.735], [-4.327, 1.445, 5.735], [-13.009, -1.449, 5.735], [-10.115, -4.343, 5.735], [-10.115, -1.449, 5.735], [-7.221, -4.343, 5.735], [-5.777, -2.895, 5.5], [-8.671, -0.001, 5.5], [-8.671, 2.893, 5.5], [-2.883, -0.001, 5.5], [-5.777, -0.001, 5.5], [-5.777, 2.893, 5.5], [-14.459, -0.001, 5.5], [-11.565, -2.895, 5.5], [-11.565, -0.001, 5.5], [-8.671, -2.895, 5.5], [-11.576, 0.0, 7.63], [-8.682, -2.894, 7.63], [-8.682, 0.0, 7.63], [-8.682, 2.894, 7.63], [-5.788, -2.894, 7.63], [-5.788, 0.0, 7.63], [-5.788, 2.894, 7.63], [-2.894, 0.0, 7.63], [-2.894, 2.894, 7.63], [0.0, 0.0, 7.63], [-10.129, 1.447, 7.63], [-7.235, -1.447, 7.63], [-7.235, 1.447, 7.63], [-7.235, 4.341, 7.63], [-4.341, -1.447, 7.63], [-4.341, 1.447, 7.63], [-4.341, 4.341, 7.63], [-1.447, 1.447, 7.63], [-10.129, -1.447, 7.63], [-7.235, -4.341, 7.63], [-10.145, 1.427, 9.76], [-7.288, -1.48, 9.864], [-7.224, 1.536, 9.944], [-7.175, 4.213, 9.682], [-4.345, -1.317, 9.686], [-4.305, 1.371, 9.956], [-4.343, 4.356, 9.865], [-1.527, 1.439, 9.781], [-10.084, -1.451, 9.827], [-7.178, -4.319, 9.739], [-5.773, -2.843, 9.661], [-8.646, 0.032, 9.718], [-8.715, 2.89, 9.657], [-2.852, -0.028, 9.657], [-5.835, 0.025, 9.735], [-5.718, 2.845, 9.736], [0.007, -0.01, 9.66], [-2.914, 2.891, 9.727], [-11.567, -0.035, 9.674], [-8.7, -2.931, 9.667], [-11.679, -0.016, 11.64], [-8.584, -2.86, 11.633], [-8.885, -0.044, 11.701], [-8.492, 2.919, 11.657], [-5.767, -2.85, 11.655], [-5.745, -0.1, 11.744], [-5.811, 3.008, 11.748], [-3.088, -0.002, 11.665], [-11.352, -2.835, 11.713], [-8.687, -5.845, 11.642], [-10.128, 1.514, 11.793], [-7.238, -1.398, 12.042], [-7.239, 1.4, 12.06], [-7.268, 4.42, 11.636], [-4.303, -1.52, 11.638], [-4.331, 1.519, 12.07], [-13.004, -1.49, 12.05], [-10.132, -4.412, 11.794], [-10.126, -1.432, 12.044], [-7.239, -4.336, 11.791], [-14.226, -0.981, 14.102], [-16.078, 1.003, 13.877], [-17.365, -1.439, 14.119], [-18.65, -3.889, 13.878], [-18.272, 2.89, 13.982], [-19.166, 0.485, 14.058], [-20.506, -1.903, 14.094], [-21.705, -4.337, 13.859], [-21.35, 2.42, 14.057], [-22.245, 0.016, 13.986], [-23.69, -2.365, 14.149], [-25.512, -0.523, 14.146], [-12.673, -0.714, 16.227], [-14.582, 1.218, 16.232], [-15.816, -1.186, 16.226], [-17.026, -3.654, 16.243], [-16.53, 3.115, 16.229], [-17.702, 0.771, 16.244], [-18.913, -1.696, 16.226], [-20.145, -4.1, 16.229], [-19.673, 2.638, 16.263], [-20.844, 0.266, 16.262], [-22.055, -2.168, 16.225], [-23.987, -0.211, 16.228], [-14.229, -0.959, 18.465], [-16.158, 0.97, 18.465], [-17.364, -1.441, 18.465], [-18.57, -3.853, 18.465], [-18.088, 2.9, 18.465], [-19.294, 0.488, 18.465], [-20.499, -1.924, 18.465], [-21.705, -4.335, 18.465], [-21.223, 2.417, 18.465], [-22.429, 0.006, 18.465], [-23.635, -2.406, 18.465], [-25.564, -0.477, 18.465], [-12.662, -0.718, 20.688], [-14.591, 1.211, 20.688], [-15.797, -1.2, 20.688], [-17.002, -3.612, 20.688], [-16.52, 3.141, 20.688], [-17.726, 0.729, 20.688], [-18.932, -1.683, 20.688], [-20.138, -4.094, 20.688], [-19.655, 2.658, 20.688], [-20.861, 0.247, 20.688], [-22.067, -2.165, 20.688], [-23.996, -0.236, 20.688]]}, "notes_on_the_results": {"warnings": ["The ceramic itself would cleave for less than the work of adhesion, at 2.65 J/m²."]}, "run_times": ["search of a film's placings with PET-MAD (128 atoms): 102 s on 16 vCPUs (AMD EPYC).", "r²SCAN+rVV10 relaxation of a slab, 5 runs (48 to 128 atoms): 31 to 656 s each on 16 vCPUs (AMD EPYC, Intel Xeon)."]}